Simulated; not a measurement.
{"formula": "Mn3Rh3Pt2", "space_group": "Cmmm", "property": "magnetocrystalline anisotropy and orbital moments", "method": {"name": "r²SCAN with spin–orbit coupling, in the projected form, by second variation, summed by tetrahedra, without the spins' canting", "program": "dft", "known_error": "On 20 ferromagnetic metals in our tests, given their measured structures and orders, it had the measured easy direction for 16 and the anisotropy constant within a factor of two for 10, but another order can reverse its sign. r²SCAN has no unique form for spins that can tilt. On 60 random magnets with small cells, in the DFT code but with smearing, older PAW data and coarser k-meshes, the spin–orbit part in its multicollinear form, which we trust less, differed from the projected form's by a median of 21%, and had the other sign for 6."}, "notes": ["With so heavy an element, second variation can be a third off a self-consistent result.", "The anisotropy is for 0 K, and includes the dipolar energy. We haven't tested the orbital moments against measurements.", "The remaining notes are on the crystal's structure and ground state.", "A non-collinear magnetic order, of which none was calculated, may be lower.", "r²SCAN can give a metal moments that are too large, or that the real one lacks, and can choose the wrong order.", "r²SCAN's large moments on Mn made several metals' volumes over 5% too large in our tests."], "values": {"anisotropy_constant_MJ_per_m3": 5.45, "anisotropy_energy_meV_per_magnetic_atom": 1.3, "easy_axis": "[0.92 1 0]", "hard_axis": "[1 −0.84 0]", "direction_is_clear_of_the_k_point_error": true, "orbital_moments_μB": {"spins along [0.92 1 0]": {"Mn1": 0.024, "Mn2": 0.022, "Rh2": 0.025, "Pt": -0.008}, "spins along c": {"Mn1": 0.034, "Mn2": 0.026, "Rh2": 0.012, "Pt": 0.015}}}, "structure": {"cell": {"a": 7.474, "b": 7.811, "c": 3.89}, "sites": [["Mn", "2a", 0, 0, 0], ["Mn", "4j", 0, 0.2584, 0.5], ["Rh", "2b", 0.5, 0, 0], ["Rh", "4h", 0.2432, 0, 0.5], ["Pt", "4e", 0.25, 0.25, 0]], "relaxed_in": "r²SCAN", "starting_structure": "a calculated one from the Open Quantum Materials Database"}, "ground_state": {"method": "r²SCAN", "program": "dft", "energy_above_hull_meV_per_atom": 49, "magnetic_order": "antiferromagnetic"}, "notes_on_the_results": {"notes": ["In the calculated order, spins are opposed in all of the Mn1–Mn2 pairs at 2.80 Å and in half of the Mn2–Mn2 pairs at 3.74 Å. An element's sites are numbered as they come in the structure. The real crystal's pattern can be another.", "Spin–orbit coupling is added to the collinear state by second variation. In r²SCAN the spin moments within atomic spheres are Mn1 ±3.88; Mn2 ±3.88; Rh2 ±0.18; Pt ±0.05 and 0.00 μB.", "The easiest direction is [0.92 1 0]. Spins along c cost 1.29 meV per magnetic atom more, and along [1 −0.84 0], the hardest, 1.70. The barrier between the first two is K = 5.45 MJ/m³, to within about 0.17 from the k-points and how they are summed. The order has less symmetry than the crystal, and this is for the domain whose spins are reversed by the shortest step along [1 −1 0] and kept by that along [110].", "In meV per magnetic atom, the energy along c less that along [0.92 1 0] is made of +1.21 from spin–orbit coupling in second variation with smearing, +0.08 from removing the smearing and +0.00 from the dipolar fields between the atoms (without a sample's shape). Half the change in each element's spin–orbit energy is Mn −0.03, Rh +0.15, Pt +0.97. That splits what two elements cause together equally between them, and would add up to the first part if second order were exact.", "Orbital moments are means over a site's atoms, projected on orthogonalised (Löwdin) atomic orbitals, in second variation, and positive where parallel to the atom's spin.", "The dipolar part is summed over the spin density of the run without spin–orbit coupling. It leaves out each atom's field on itself, taking an atom to be all the points that lie nearest to it.", "In its projected form, r²SCAN sees the spin density only along the direction that is being tested, so a tilt of the spins away from that direction has no exchange field. Symmetry lets the spins cant when they lie along some of these directions. The projected form leaves out the energy of that canting, which can exceed the whole anisotropy, and reverse its sign.", "The finest k-mesh has 1,536 points. The directions' energies are summed on it by tetrahedra, which have no smearing but converge more slowly with the k-mesh. The density, the spin and orbital moments and the elements' shares have a Gaussian smearing of 0.1 eV. The PAW data and the cutoff, of 627 eV, are the defaults of the DFT code."]}, "run_times": {"this_property": ["r²SCAN single point (16 atoms, 192 k-points, spin-polarised): 93 s on 8 vCPUs (Intel Xeon).", "NumPy and SciPy, dipolar sum over the spin density: 12 s on 8 vCPUs (Intel Xeon).", "r²SCAN single point with force-theorem magnetic anisotropy, continued from the converged state (16 atoms, 192 k-points, 1,536-point k-mesh for the non-self-consistent bands, spin-polarised): 22 min on 8 vCPUs (Intel Xeon).", "Together these used 3.2 vCPU-hours."]}}